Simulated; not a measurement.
{"formula": "Ag5ScF8", "space_group": "C2", "property": "band gap under pressure", "method": {"name": "r²SCAN, from cells of slightly less and more volume with the shape and atoms relaxed, at 0 K", "program": "dft", "known_error": "In our tests of r²SCAN on nine mostly stiff crystals without moments, the gap's dE/d ln V was on average 1.0 eV from the measured one and its dE/dP 7 meV per GPa, though a soft crystal's error per GPa can be many times that."}, "notes": ["The remaining notes are on the crystal's structure and ground state.", "r²SCAN puts Cu's and Ag's filled d levels too high, so such a compound's gap is typically 1 to 2 eV too narrow, and can close."], "caution": "Some of these results are doubtful; see the notes after them.", "structure": {"cell": {"a": 9.285, "b": 7.385, "c": 7.308, "beta": 125.32}, "sites": [["Ag", "2a", 0, 0, 0], ["Ag", "4c", 0.1649, 0.2396, 0.5366], ["Ag", "4c", 0.1527, 0.4824, 0.9844], ["Sc", "2b", 0, 0.7411, 0.5], ["F", "4c", 0.0013, 0.7457, 0.2223], ["F", "4c", 0.0999, 0.1983, 0.8356], ["F", "4c", 0.1863, 0.5468, 0.6514], ["F", "4c", 0.1976, 0.9225, 0.6272]], "relaxed_in": "r²SCAN", "starting_structure": "a calculated one from the Alexandria database"}, "values": {"gap_slope_with_pressure_meV_per_GPa": -16.6, "gap_slope_with_log_volume_eV": 0.94, "least_direct_gap_slope_with_log_volume_eV": 1.98, "hydrostatic_bulk_modulus_GPa": 56.4}, "ground_state": {"method": "r²SCAN", "program": "dft", "energy_above_hull_meV_per_atom": 29, "band_gap_eV": 1.36, "magnetic_order": "none"}, "notes_on_the_results": {"notes": ["With 2% less and more volume (steps of 0.02 in ln V), and the shape and atoms relaxed, the pressure changes by +1.14 and −1.12 GPa, which is a bulk modulus of 56.4 GPa. Each 1% of volume changes a by 0.38%, b by 0.10% and c by 0.08%, and the angles too.", "The r²SCAN gap changes by −21 meV when squeezed and by +17 meV when stretched, so dE/d ln V is 0.94 eV and dE/dP is −16.6 meV per GPa.", "The least direct gap changes by −42 meV when squeezed and by +37 meV when stretched, so its dE/d ln V is 1.98 eV and its dE/dP is −35.0 meV per GPa.", "A slope of under 1 eV in the volume is within the method's error, so even its sign is unsure.", "The remaining notes are on the crystal's structure and ground state.", "Another structure of this formula, one built by analogy with a form of TlAg₅F₈, in space group I-4, lies 13 meV per atom below the crystal."]}, "run_times": {"this_property": ["r²SCAN relaxation in a fixed cell, 9 runs (14 atoms, 192 k-points): from 27 s (3 steps) to 42 s (4 steps) on 16 vCPUs (AMD EPYC), summing to 4.7 min.", "r²SCAN single point with band energies, 3 runs (14 atoms, 45 k-points): from 22 s (bands at 45 k-points) to 24 s (bands at 59 k-points) on 4 vCPUs (AMD EPYC), summing to 68 s.", "Together these used 79 vCPU-minutes."]}}